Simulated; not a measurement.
{"step": "HfH(cyclo[CCHCHCHCH])Cl* → Hf(cyclo[CCHCHCHCH])Cl* + H*", "face": "HfN(100)", "about": "Part of a network of reactions for the thermal atomic layer deposition of HfN on itself. The slab was cut from the crystal at rev-vdW-DF2's lattice (a = 4.529 Å), and is 6.9 Å thick, with its lowest 50% of atoms held and Hf and N outermost. In rev-vdW-DF2 it had the lowest surface energy of 6 endings with the film's own formula, of 6 low-index faces that aren't polar, each in its smallest cell. In rev-vdW-DF2's tests of this slab with Cl, CO and an adatom, a finer k-mesh than the energies' moved an energy of adsorption by up to 0.02 eV (1.1%), a wider cell (where the site was the same) by 0.01 eV (0.6%), and more held layers by 0.07 eV (3.0%), where the percentages are of those energies' mean size. Its low work function can bring the program's warning of density in the vacuum, but 7.5 Å more vacuum moved the energies of NH₃, NH₂ and Br by at most 0.001 eV (0.1% of their binding). Vibrations are taken on a rigid slab, so by the reduced mass the stretch of a bond to one of its N, other than H's, can be a quarter or more too low.", "method": "Plane-wave PAW DFT in our DFT code. rev-vdW-DF2 made the structures and vibrations, from starts that learned potentials proposed, and r²SCAN+rVV10, optB88-vdW and RPBE are single points on those structures. optB88-vdW is close kin to rev-vdW-DF2, so their agreement shows little, and RPBE has no dispersion, so it binds large fragments too weakly. A star marks what is adsorbed. Each fragment is alone in its cell on a clean face, where a film that grows is crowded and rough. Energies are electronic, with no zero-point energy unless they say so. The slab is Hf40N40, with its lowest 40 atoms held, in a cell of 1.03 nm² by 25 Å, with a dipole correction. Its k-mesh is 2×2 shifted for structures and 3×3 for energies, which are extrapolated from a Gaussian smearing of 0.2 eV. Each energy had a search for lower electronic states. rev-vdW-DF2's also tested for a magnet, and the other methods have spin only where it found one. Wavenumbers are with the slab held still, so by the reduced mass the stretch of a bond to one of its atoms is too low, by up to about half where that atom is much the lighter. Reactants and products are each at their lowest found, and apart, from runs that aren't among those timed here. Atoms count as bonded within 1.22 times the sum of their covalent radii plus 0.1 Å, and hollows of different stacking aren't told apart.", "search": "The learned potential PET-MAD began 18 scans and 40 guesses with the bonds half made, and refined the lowest, which it also tried at 24 other places. Another learned potential climbed from 32 copies of the lowest tops. DFT tried 2 of the lowest paths, and a lower one may exist. Moves between sites and conformers are taken to be faster than the step. One calculator jumped between all these structures, which is the likely cause of any warning on its trajectory's energy.", "known_errors": ["Against 15 barriers of small molecules on Ru, Rh, Ir and NiAl, derived from measurements (three are those of functionals that match molecular beams, one of them RPBE), the mean absolute error was 0.41 eV (46% of the mean size) in rev-vdW-DF2, 0.50 (55%) in r²SCAN+rVV10, 0.35 (39%) in optB88-vdW and 0.16 (18%) in RPBE. On average rev-vdW-DF2 put the 7 from the gas 0.56 eV (77%) too low, the 5 splittings on the surface 0.29 eV (31%) too low and the 3 recombinations 0.28 eV (22%) too high. In rev-vdW-DF2, 29 differences between them of over 0.2 eV (0.87 on average) were 58% off, and 86% had the right sign. So rev-vdW-DF2 missed our pass mark (0.2 eV and 25%, with differences under 50% off and 85% right in sign). RPBE met it. Trends between faces are barely tested. No measured case had a halogen, a precursor or a large ligand, or was on Mo or a silicide.", "In all 26 whole reactions that were checked against tabulated enthalpies (of metal halides, carbonyls and RuO₄), all four methods put the way from the gaseous precursor to the film too far uphill, by a mean 1.6 to 1.9 eV a molecule (47% to 57% of the mean size). Their spread doesn't show this error, and how it's shared among the steps is unknown.", "A random 162 steps were searched again on PET-MAD alone, about three times as hard and from another seed. In rev-vdW-DF2 its top was over 0.1 eV lower (about 14% of a typical barrier) in 24, and that much higher in 11. Only 10 of the lower ones were converged saddles that lead to the products, and those were at most 0.5 eV lower.", "As a test of the program alone, VASP made r²SCAN+rVV10 single points on the same structures for 1099 steps of smaller fragments without spin. Its barriers differed from our DFT code's by a mean 0.004 eV (0.6% of their mean size), and by at most 0.03."], "outcome": "The top is a saddle that was converged on DFT's forces, with a negative curvature along its mode. DFT relaxations from its two sides gave the structures before and after it. Those could stop at 0.05 eV/Å, so either may be a shelf and no true minimum.", "top_above_the_reactants_eV": {"rev-vdW-DF2": 1.12, "r²SCAN+rVV10": 1.1, "optB88-vdW": 1.08, "RPBE": 1.09, "range": "0.04 eV, 4% of their mean size (0.04 eV without RPBE)"}, "reaction_energy_eV": {"rev-vdW-DF2": 0.74, "r²SCAN+rVV10": 0.63, "optB88-vdW": 0.66, "RPBE": 0.6, "range": "0.14 eV, 21% of their mean size (0.11 eV without RPBE)", "signs": "agree"}, "rates": {"about": "By transition-state theory, at kT/h over the highest in free energy of the top and the two sides, with no tunnelling, diffusion or count of equivalent paths. Where two fragments meet, a constant is per site, and is to be multiplied by both coverages. The adsorbate's atoms vibrate harmonically on a rigid slab, with imaginary modes and those under 50 cm⁻¹ raised to that, which understates the entropy of what is loosely bound.", "°C": [200, 300, 400], "forward": {"rev-vdW-DF2_zero_point_change_to_the_top_eV": -0.07, "rev-vdW-DF2_prefactor_over_the_top_at_300_°C_per_s": "1.1e+13", "log10_rate_constant_per_s": {"rev-vdW-DF2": [1.8, 3.8, 5.2], "r²SCAN+rVV10": [2.0, 4.0, 5.4], "optB88-vdW": [2.3, 4.2, 5.6], "RPBE": [2.1, 4.1, 5.5], "range": [0.5, 0.4, 0.4], "range_without_RPBE": [0.5, 0.4, 0.4]}}, "backward": {"rev-vdW-DF2_zero_point_change_to_the_top_eV": -0.02, "rev-vdW-DF2_prefactor_over_the_top_at_300_°C_per_s": "6.1e+12", "log10_rate_constant_per_s": {"rev-vdW-DF2": [8.9, 9.6, 10.1], "r²SCAN+rVV10": [8.0, 8.9, 9.5], "optB88-vdW": [8.6, 9.3, 9.9], "RPBE": [7.8, 8.7, 9.3], "range": [1.1, 0.9, 0.8], "range_without_RPBE": [0.9, 0.7, 0.6]}}}, "in_rev-vdW-DF2": {"apart": {"HfH(cyclo[CCHCHCHCH])Cl*": "Hf to 4 Hf and 1 N; C to 1 Hf; Cl to 1 Hf; H to 1 Hf", "Hf(cyclo[CCHCHCHCH])Cl*": "Hf to 4 Hf and 1 N; C to 1 Hf; Cl to 1 Hf", "H*": "H to 1 Hf"}, "along_the_path": {"before": {"eV_against_the_top_on_the_structures_mesh": -1.08, "parting_Hf1–H12_Å": 1.93, "bonded": "Hf to 4 Hf and 1 N; C to 1 Hf; Cl to 1 Hf; H to 1 Hf"}, "top": {"eV_against_the_top_on_the_structures_mesh": 0.0, "parting_Hf1–H12_Å": 3.35, "bonded": "Hf to 4 Hf and 1 N; C to 1 Hf; Cl to 1 Hf; H to 1 Hf"}, "after": {"eV_against_the_top_on_the_structures_mesh": -0.07, "parting_Hf1–H12_Å": 3.81, "bonded": "Hf to 4 Hf and 1 N; C to 1 Hf; Cl to 1 Hf; H to 2 Hf"}}, "at_the_top": {"bonds_to_the_slab_Å": {"Hf1–N(s)": [2.12], "Hf1–Hf(s)": [3.13, 3.16, 3.18, 3.23], "C2–Hf(s)": [2.27], "Cl11–Hf(s)": [2.66], "H12–Hf(s)": [1.99]}, "own_bonds_Å": {"Hf1–C2": 2.33, "Hf1–C3": 2.4, "C2–C3": 1.45, "Hf1–C5": 2.56, "C3–C5": 1.42, "Hf1–C7": 2.57, "C5–C7": 1.42, "Hf1–C9": 2.42, "C2–C9": 1.45, "C7–C9": 1.42, "Hf1–Cl11": 2.48}, "bader_charge_e": -1.0, "bader_charges_e": {"Hf1": 1.45, "C2": -0.6, "C3": -0.2, "C5": -0.15, "C7": -0.15, "C9": -0.2, "Cl11": -0.72}, "work_function_eV": {"clean": 2.87, "with_it": 3.63}, "d_band_centre_of_the_bonded_atoms_when_clean_eV": 1.44, "largest_move_of_a_slab_atom_Å": 0.24, "wavenumbers_cm-1": "371i 51 69 76 88 140 144 169 185 239 282 324 365 591 657 726 771 776 815 837 838 870 1003 1014 1042 1099 1134 1235 1257 1317 1379 1403 3102 3109 3120 3130", "structure_Å": "Hf1 0.00 0.00 2.15; C2 2.12 -0.95 2.33; C3 2.19 0.27 3.11; H4 2.75 1.16 2.83; C5 1.40 0.15 4.29; H6 1.26 0.92 5.05; C7 0.83 -1.15 4.30; H8 0.17 -1.55 5.06; C9 1.27 -1.82 3.12; H10 1.00 -2.84 2.86; Cl11 -2.17 1.11 2.60; H12 0.68 3.25 1.69; Hf(s) 1.11 2.20 0.06; Hf(s) 2.20 -0.98 0.06; Hf(s) -1.98 1.08 -0.06; Hf(s) -0.95 -2.06 -0.01; N(s) 0.11 0.06 0.03"}}, "run_times": ["a search for a fragment's poses with the learned potential PET-MAD (92 atoms): 1,113 s on 16 vCPUs (Intel Xeon).", "a search for a step's saddles with the learned potential PET-MAD (92 atoms): 648 s on 16 vCPUs (Intel Xeon).", "rev-vdW-DF2 search for a saddle and its ends in our DFT code, with the learned potential PET-MAD choosing the steps (92 atoms): 677 s on 16 vCPUs (AMD EPYC).", "rev-vdW-DF2 relaxation of a slab in our DFT code (80 atoms): 41 s on 16 vCPUs (AMD EPYC).", "rev-vdW-DF2 single point on a slab in our DFT code, with a search for lower electronic states, 3 runs (80 to 92 atoms): 50 to 641 s each on 16 vCPUs (AMD EPYC, Intel Xeon).", "r²SCAN+rVV10 single point on a slab in our DFT code, with a search for lower electronic states, 2 runs (80 to 92 atoms): 185 to 512 s each on 16 vCPUs (AMD EPYC, Intel Xeon).", "optB88-vdW single point on a slab in our DFT code, with a search for lower electronic states, 2 runs (80 to 92 atoms): 68 to 96 s each on 16 vCPUs (AMD EPYC).", "RPBE single point on a slab in our DFT code, with a search for lower electronic states, 2 runs (80 to 92 atoms): 60 to 91 s each on 16 vCPUs (AMD EPYC, Intel Xeon).", "searches for saddles and their ends with a learned potential, and not DFT (92 atoms): 16 s on one shared H100.", "rev-vdW-DF2 force constants of an adsorbate by finite differences in our DFT code, 2 runs (92 atoms): 996 to 1,119 s each on 16 vCPUs (Intel Xeon)."]}